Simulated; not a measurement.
{"formula": "PdSbO4", "space_group": "Pnc2", "property": "Bader charges", "method": {"name": "r²SCAN, with Bader's analysis of the density", "program": "our DFT code", "known_error": "In our tests on over 100 crystals, our DFT code's and VASP's mean charges of an element differed by 0.01 e in the median, and by about 0.3 e at most, in perchlorates, where our DFT code's match a calculation with all the electrons."}, "notes": ["Sites are numbered by element in the order of the structure's list, and are given only where an element's atoms differ by 0.05 e or more.", "A Bader charge is not an oxidation state: in a salt it's usually smaller, and in an alloy it also counts how the atoms share the space.", "Our own script averages the atoms' charges, and gives any maximum of the density on a bond between two like atoms of a non-metal or metalloid to those atoms.", "Electrons between the atoms, as in an electride, count as an atom's unless the density has a maximum there.", "The values leave out spin–orbit coupling.", "The remaining notes are on the crystal's structure and ground state.", "Without a U, r²SCAN can turn an insulating oxide or halide with moments into a metal.", "r²SCAN can give a metal moments that are too large, or that the real one lacks, and can choose the wrong order."], "structure": {"cell": {"a": 5.305, "b": 4.599, "c": 5.607}, "sites": [["Pd", "2a", 0, 0, 0], ["Sb", "2b", 0.5, 0, 0.3045], ["O", "4c", 0.1816, 0.227, 0.257], ["O", "4c", 0.3466, 0.7415, 0.5426]], "relaxed_in": "r²SCAN", "starting_structure": "a calculated one from the Alexandria database"}, "values": {"mean_charges_e": {"Pd": 1.37, "Sb": 3.07, "O": -1.11}, "charges_of_unlike_sites_e": {"O1": -1.02, "O2": -1.2}, "mean_basin_volumes_Å3": {"Pd": 12.4, "Sb": 9.0, "O": 11.7}}, "ground_state": {"method": "r²SCAN", "program": "our DFT code", "energy_above_hull_meV_per_atom": 23, "magnetic_order": "antiferromagnetic"}, "notes_on_the_results": {"notes": ["The remaining notes are on the crystal's structure and ground state.", "The crystal lies 23 meV per atom above another structure of this formula, one from OQMD in space group I4_1md."]}, "run_times": {"this_property": ["Our DFT code, r²SCAN single point with Bader charges (24 atoms, 384 k-points, spin-polarised): 73 s on 16 vCPUs (AMD EPYC)."]}}